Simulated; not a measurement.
{"formula": "LuCuW2O8", "space_group": "P2/c", "property": "Bader charges", "method": {"name": "r²SCAN, with Bader's analysis of the density", "program": "our DFT code", "known_error": "In our tests on over 100 crystals, our DFT code's and VASP's mean charges of an element differed by 0.01 e in the median, and by about 0.3 e at most, in perchlorates, where our DFT code's match a calculation with all the electrons."}, "notes": ["Sites are numbered by element in the order of the structure's list, and are given only where an element's atoms differ by 0.05 e or more.", "A Bader charge is not an oxidation state: in a salt it's usually smaller, and in an alloy it also counts how the atoms share the space.", "Our own script averages the atoms' charges, and gives any maximum of the density on a bond between two like atoms of a non-metal or metalloid to those atoms.", "The values leave out spin–orbit coupling.", "The remaining notes are on the crystal's structure and ground state.", "r²SCAN binds monovalent Cu in oxides too weakly against divalent Cu and the metal, by about 0.1 eV for each Cu atom in our test against measurement. So it makes Cu₂O unstable against CuO and Cu, though the real one is stable.", "r²SCAN puts Cu's and Ag's filled d levels too high, so such a compound's gap is typically 0.8 to 1.5 eV too narrow, and can close."], "structure": {"cell": {"a": 4.976, "b": 5.868, "c": 10.822, "beta": 114.97}, "sites": [["Lu", "2e", 0, 0.1796, 0.25], ["Cu", "2f", 0.5, 0.7891, 0.25], ["W", "4g", 0.2358, 0.3228, 0.986], ["O", "4g", 0.1569, 0.4081, 0.6125], ["O", "4g", 0.2179, 0.135, 0.1132], ["O", "4g", 0.2714, 0.1303, 0.8645], ["O", "4g", 0.3413, 0.3891, 0.4031]], "relaxed_in": "r²SCAN", "starting_structure": "a measured one from the Crystallography Open Database"}, "values": {"mean_charges_e": {"Lu": 2.3, "Cu": 0.96, "W": 3.05, "O": -1.17}, "charges_of_unlike_sites_e": {"O1": -1.17, "O2": -1.13, "O3": -1.13, "O4": -1.26}, "mean_basin_volumes_Å3": {"Lu": 11.8, "Cu": 10.9, "W": 9.1, "O": 12.8}}, "ground_state": {"method": "r²SCAN", "program": "our DFT code", "energy_above_hull_meV_per_atom": 5, "magnetic_order": "none"}, "run_times": {"this_property": ["Our DFT code, r²SCAN single point with Bader charges (24 atoms, 140 k-points): 13 s on 16 vCPUs (AMD EPYC)."]}}